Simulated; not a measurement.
{"formula": "CaFeSi2O6", "space_group": "P-1", "property": "the elastic constants, and the bulk, shear and Young's moduli", "method": {"name": "small strains, starting from the crystal as relaxed in AM05", "program": "VASP 6.6.1", "run_in": "AM05", "as_run": ["VASP strained the relaxed crystal, in AM05."], "by_quantity": ["bulk modulus: AM05, Hill's mean"], "in_general": "The cell is strained slightly along each independent direction, its atoms are relaxed, and the elastic constants are read from the stresses, in the ground state's own method and magnetic order. The moduli are Hill's means for a dense polycrystal at 0 K. They say how a perfect crystal gives at first, and nothing of when it yields or breaks. Our DFT code, VASP or ABINIT gives the forces and stresses, and our own scripts fit the constants to them. Outside our DFT code they also relax the atoms, and they correct VASP's stress for its cutoff."}, "notes": ["VASP strained the relaxed crystal, in AM05."], "values": {"bulk_modulus_in_GPa": 110, "shear_modulus_in_GPa": 57, "Young's_modulus_in_GPa": 147}, "structure": {"cell": {"a": 5.202, "b": 6.629, "c": 6.708, "alpha": 83.24, "beta": 80.38, "gamma": 78.19}, "sites": [["Ca", "2i", 0.2394, 0.1948, 0.2951], ["Fe", "2i", 0.2837, 0.58, 0.9237], ["Si", "2i", 0.2342, 0.1187, 0.8087], ["Si", "2i", 0.2675, 0.6947, 0.391], ["O", "2i", 0.0059, 0.8754, 0.3314], ["O", "2i", 0.1444, 0.2935, 0.9684], ["O", "2i", 0.1819, 0.6195, 0.623], ["O", "2i", 0.3341, 0.8841, 0.8941], ["O", "2i", 0.3379, 0.5234, 0.2275], ["O", "2i", 0.4904, 0.1691, 0.6314]], "relaxed_in": "AM05", "starting_structure": "a measured one from the Crystallography Open Database"}, "notes_on_the_results": {"notes": ["Elastic constants in GPa (atoms relaxed under strains of about 1%, x along a and y in the plane of a and b): C₁₁ = 205, C₁₂ = 68.1, C₁₃ = 60.7, C₂₂ = 210, C₂₃ = 89.2, C₃₃ = 181, C₄₄ = 55.3, C₅₅ = 55.4, C₆₆ = 59.7, C₁₄ = 3.1, C₁₅ = −21.5, C₁₆ = −19.7, C₂₄ = 12.4, C₂₅ = −4.9, C₂₆ = 1.8, C₃₄ = 17.8, C₃₅ = −10.5, C₃₆ = −6.1, C₄₅ = 1.4, C₄₆ = 0.1, C₅₆ = −8.2.", "A polycrystal, by Hill's mean: bulk modulus 110 GPa, shear modulus 57.3 GPa, Young's modulus 147 GPa, Poisson's ratio 0.28."]}, "run_times": {"this_calculation": ["The learned potential PET-OMat, finite-difference Hessian to precondition DFT's relaxation, 13 runs (40 atoms): 15 to 20 s each on 4 vCPUs (AMD EPYC), summing to 3.8 min.", "VASP, AM05 relaxation in a fixed cell for the elastic constants, 13 runs (40 atoms, 210 k-points, spin-polarised): from 93 min (3 steps) to 4.2 h (7 steps) on 32 vCPUs, summing to 38 h.", "VASP, AM05 single point for the elastic constants (40 atoms, 210 k-points, spin-polarised): 54 min on 32 vCPUs (AMD EPYC).", "Together these used 1245 vCPU-hours."]}}